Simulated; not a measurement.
{"formula": "KCoUSe3", "space_group": "Cmcm", "property": "band gap", "method": {"name": "HSE06, without phonons or spin–orbit coupling", "program": "dft", "known_error": "We have no test on such magnets, and in our tests on four magnetic dioxides of actinides HSE06 missed the measured gap by 0.3 eV on average."}, "notes": ["Whether the gap is direct is judged in the zone of the magnetic cell, which is twice as large as the crystal's primitive cell and folds its bands.", "HSE06 can open a false gap in a magnetic chalcogenide, pnictide or intermetallic compound of V, Cr, Fe, Co or Ni that is really a metal, or make a real gap far too wide: in one of our tests three times the measured one.", "Spin–orbit coupling, which is left out, splits a partly filled f shell, and may change this gap markedly.", "The remaining notes are on the crystal's structure and ground state.", "A partly filled 5f shell has several states in r²SCAN, and a calculation can end in one that is up to 0.1 eV per atom above the lowest, with another gap and another ranking of the magnetic orders.", "The ground state's moments on uranium are the spins alone, without the orbital moments that spin–orbit coupling brings. The real moments on uranium, and their order, may be quite different, or they may vanish.", "r²SCAN puts the filled 5f levels of uranium too high and the empty ones too low, so the real gap may be much wider than r²SCAN's.", "r²SCAN+rVV10 can choose the wrong magnetic order, or give one to a crystal that really has none."], "caution": "The crystal's structure or ground state is in some doubt; see the notes after the results.", "structure": {"cell": {"a": 4.042, "b": 14.438, "c": 10.686}, "sites": [["K", "4c", 0, 0.2605, 0.25], ["Co", "4c", 0, 0.5411, 0.25], ["U", "4a", 0, 0, 0], ["Se", "4c", 0, 0.9373, 0.25], ["Se", "8f", 0, 0.3674, 0.563]], "relaxed_in": "r²SCAN+rVV10", "starting_structure": "a calculated one from the Alexandria database"}, "values": {"band_gap_eV": 1.72, "gap_type": "direct", "least_direct_gap_eV": 1.72, "band_gap_with_spin_orbit_eV": null}, "ground_state": {"method": "r²SCAN+rVV10", "program": "dft", "energy_above_hull_meV_per_atom": 0, "band_gap_eV": 0.65, "band_gap_with_spin_orbit_eV": 0.56, "magnetic_order": "antiferromagnetic"}, "notes_on_the_results": {"notes": ["HSE06 with spin–orbit coupling isn't set up here for magnets. The change that the coupling makes in r²SCAN+rVV10 would leave a gap of 1.63 eV, but what it does to this partly filled shell there needn't hold in HSE06.", "The remaining notes are on the crystal's structure and ground state.", "In its magnetic order, a distortion shifts atoms by up to 0.02 Å, which is averaged out in the structure that is given.", "The ground state's band edges weren't searched for again with spin–orbit coupling, so its gap with that may be too wide."]}, "run_times": {"this_property": ["HSE06 single point with band energies (24 atoms, 12 k-points, bands at 7 k-points, spin-polarised): 66 min on 32 vCPUs (Intel Xeon).", "PBEsol+U single point, 2 runs (24 atoms, 4 k-points, spin-polarised): 35 s to 12 min each on 4 vCPUs (Intel Xeon).", "PBEsol+U search for the lowest filling of the orbitals (24 atoms, 4 k-points, spin-polarised, light settings): 14 min on 4 vCPUs (Intel Xeon).", "HSE06 single point with band energies, with its SCF unconverged, 2 runs (24 atoms, 12 k-points, bands at 7 k-points, spin-polarised): 5.5 to 9.7 min each on 32 vCPUs (Intel Xeon).", "Together these used 45 vCPU-hours."]}}